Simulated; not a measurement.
{"material": "amorphous Ti₀.₆Hf₀.₄O₁.₄₅N₀.₃₆ on 4H-SiC", "family": "amorphous insulators on GaN and silicon carbide", "design": {"channel": "4H-SiC", "host": "Ti", "guest": "Hf", "share": 0.4, "nitrogen": 0.2}, "what": "one periodic stack of amorphous Ti₀.₆Hf₀.₄O₁.₄₅N₀.₃₆ and 4H-SiC(0001), with two interfaces", "formula": "Hf14Ti21C120H24N14O61Si120", "method": "Quenched from the melt with the learned potential PET-MAD, and partly relaxed in r²SCAN with the channel's inner planes held. The barriers use this stack's line-up, HSE06 edges for the channel, and dielectric-dependent PBE0 edges for the vibrating glass. The channel is two mirrored halves, whose backs are capped with hydrogen and face each other across a gap.", "check_against_measurements": {"summary": "Barriers for holes were compared with 18 photoemission values from three groups, mostly of simple oxides on GaN. A change of insulator within one group's values was 0.63 eV off, against 1.03 eV for predicting no change, but among the metal oxides alone it was hardly better than predicting no change. Barriers for electrons failed the same check (1.6 eV off, no better than no change), and oxynitrides, the interface's own dipole and the other properties are unchecked.", "properties": {"barrier for holes": {"bar": "missed, with an error in a change of 0.63 eV, where 0.5 was allowed and predicting no change gives 1.03", "least_change_taken_as_resolved": "0.65 eV"}}, "failed": {"barrier for electrons": "an error in a change of 1.63 eV, against a bar of 0.50 and 1.60 for predicting no change"}}, "known_limit": "Against 12 measured cases on GaN and SiC, ten of this method's conduction edges were within about 0.8 eV, as often high as low. MgO's was about 3 eV too low, and that of an oxide of Al and Ti 1.5 eV too high. So a change in the barrier for electrons between insulators was no better than predicting none.", "caveats": ["By our own rule, a cell is partly crystallised if its cations' strongest Bragg peak is over half a perfect crystal's. Glassy ones have 0.15 to 0.4 of it, and some lie between.", "The hybrid's gaps of these glasses can miss those of real films by about 2 eV either way. Silica's is 9.9 eV against a measured 8.9 (Afanas'ev and Stesmans, 2000), and MgO's barriers on GaN are 2.3 eV for holes and 0.1 for electrons, against a measured 1.2 and 2.8 (Supardan and colleagues, 2019)."], "quench_ps": 13.8, "partly_crystallised": false, "strongest_bragg_peak_of_the_cations": 0.265, "barriers_ev": {"electrons": -0.458, "holes": 0.903}, "r2scan_gap_at_one_k_point_ev": 2.13, "largest_force_left_ev_angstrom": 0.08, "structure_from_learned_potential": {"lattice_angstrom": [[9.228, 5.328, 0.0], [-9.228, 5.328, 0.0], [0.0, 0.0, 43.255]], "sites_fractional": [["Si", 0.9963, 0.5022, 0.6335], ["Si", 0.1631, 0.8297, 0.634], ["Si", 0.9956, 0.995, 0.6331], ["Si", 0.1634, 0.3297, 0.6335], ["Si", 0.3304, 0.6637, 0.6331], ["Si", 0.3316, 0.1661, 0.6323], ["Si", 0.4948, 0.4977, 0.634], ["Si", 0.6657, 0.837, 0.6349], ["Si", 0.4982, 0.0024, 0.6338], ["Si", 0.6614, 0.3332, 0.6354], ["Si", 0.8247, 0.6633, 0.6347], ["Si", 0.831, 0.168, 0.6353], ["C", 0.1647, 0.6655, 0.6188], ["C", 0.3302, 0.9973, 0.6192], ["C", 0.162, 0.1634, 0.6188], ["C", 0.3293, 0.4964, 0.6189], ["C", 0.4982, 0.8344, 0.6202], ["C", 0.4978, 0.3339, 0.6186], ["C", 0.6609, 0.6678, 0.6197], ["C", 0.8317, 0.0018, 0.6197], ["C", 0.6657, 0.168, 0.6199], ["C", 0.8285, 0.4991, 0.6195], ["C", 0.9956, 0.829, 0.6196], ["C", 0.9973, 0.3333, 0.6203], ["Si", 0.1662, 0.6665, 0.5753], ["Si", 0.3328, 0.9992, 0.5754], ["Si", 0.1657, 0.1662, 0.5753], ["Si", 0.3328, 0.4991, 0.5753], ["Si", 0.4999, 0.8336, 0.5758], ["Si", 0.5002, 0.3339, 0.5754], ["Si", 0.6656, 0.6669, 0.5758], ["Si", 0.8329, 0.0005, 0.5757], ["Si", 0.6668, 0.1673, 0.5759], ["Si", 0.8321, 0.4998, 0.5758], ["Si", 0.9992, 0.8322, 0.5757], ["Si", 0.9992, 0.3331, 0.5758], ["C", 0.1667, 0.5, 0.5609], ["C", 0.3333, 0.8333, 0.5609], ["C", 0.1667, 1.0, 0.5609], ["C", 0.3333, 0.3333, 0.5609], ["C", 0.5, 0.6667, 0.5609], ["C", 0.5, 0.1667, 0.5609], ["C", 0.6667, 0.5, 0.5609], ["C", 0.8333, 0.8333, 0.5609], ["C", 0.6667, 1.0, 0.5609], ["C", 0.8333, 0.3333, 0.5609], ["C", 0.0, 0.6667, 0.5609], ["C", 0.0, 0.1667, 0.5609], ["Si", 0.1667, 0.5, 0.5171], ["Si", 0.3333, 0.8333, 0.5171], ["Si", 0.1667, 1.0, 0.5171], ["Si", 0.3333, 0.3333, 0.5171], ["Si", 0.5, 0.6667, 0.5171], ["Si", 0.5, 0.1667, 0.5171], ["Si", 0.6667, 0.5, 0.5171], ["Si", 0.8333, 0.8333, 0.5171], ["Si", 0.6667, 1.0, 0.5171], ["Si", 0.8333, 0.3333, 0.5171], ["Si", 0.0, 0.6667, 0.5171], ["Si", 0.0, 0.1667, 0.5171], ["C", 0.1667, 0.6667, 0.5026], ["C", 0.3333, 0.0, 0.5026], ["C", 0.1667, 0.1667, 0.5026], ["C", 0.3333, 0.5, 0.5026], ["C", 0.5, 0.8333, 0.5026], ["C", 0.5, 0.3333, 0.5026], ["C", 0.6667, 0.6667, 0.5026], ["C", 0.8333, 0.0, 0.5026], ["C", 0.6667, 0.1667, 0.5026], ["C", 0.8333, 0.5, 0.5026], ["C", 0.0, 0.8333, 0.5026], ["C", 0.0, 0.3333, 0.5026], ["Si", 0.1667, 0.6667, 0.4589], ["Si", 0.3333, 0.0, 0.4589], ["Si", 0.1667, 0.1667, 0.4589], ["Si", 0.3333, 0.5, 0.4589], ["Si", 0.5, 0.8333, 0.4589], ["Si", 0.5, 0.3333, 0.4589], ["Si", 0.6667, 0.6667, 0.4589], ["Si", 0.8333, 0.0, 0.4589], ["Si", 0.6667, 0.1667, 0.4589], ["Si", 0.8333, 0.5, 0.4589], ["Si", 0.0, 0.8333, 0.4589], ["Si", 0.0, 0.3333, 0.4589], ["C", 1.0, 0.5, 0.4445], ["C", 0.1667, 0.8333, 0.4445], ["C", 0.0, 0.0, 0.4445], ["C", 0.1667, 0.3333, 0.4445], ["C", 0.3333, 0.6667, 0.4445], ["C", 0.3333, 0.1667, 0.4445], ["C", 0.5, 0.5, 0.4445], ["C", 0.6667, 0.8333, 0.4445], ["C", 0.5, 1.0, 0.4445], ["C", 0.6667, 0.3333, 0.4445], ["C", 0.8333, 0.6667, 0.4445], ["C", 0.8333, 0.1667, 0.4445], ["Si", 1.0, 0.5, 0.4007], ["Si", 0.1667, 0.8333, 0.4007], ["Si", 0.0, 0.0, 0.4007], ["Si", 0.1667, 0.3333, 0.4007], ["Si", 0.3333, 0.6667, 0.4007], ["Si", 0.3333, 0.1667, 0.4007], ["Si", 0.5, 0.5, 0.4007], ["Si", 0.6667, 0.8333, 0.4007], ["Si", 0.5, 1.0, 0.4007], ["Si", 0.6667, 0.3333, 0.4007], ["Si", 0.8333, 0.6667, 0.4007], ["Si", 0.8333, 0.1667, 0.4007], ["C", 0.1667, 0.6667, 0.3861], ["C", 0.3333, 0.0, 0.3861], ["C", 0.1667, 0.1667, 0.3861], ["C", 0.3333, 0.5, 0.3861], ["C", 0.5, 0.8333, 0.3861], ["C", 0.5, 0.3333, 0.3861], ["C", 0.6667, 0.6667, 0.3861], ["C", 0.8333, 0.0, 0.3861], ["C", 0.6667, 0.1667, 0.3861], ["C", 0.8333, 0.5, 0.3861], ["C", 0.0, 0.8333, 0.3861], ["C", 0.0, 0.3333, 0.3861], ["H", 0.1667, 0.6667, 0.3614], ["H", 0.3333, 0.0, 0.3614], ["H", 0.1667, 0.1667, 0.3614], ["H", 0.3333, 0.5, 0.3614], ["H", 0.5, 0.8333, 0.3614], ["H", 0.5, 0.3333, 0.3614], ["H", 0.6667, 0.6667, 0.3614], ["H", 0.8333, 0.0, 0.3614], ["H", 0.6667, 0.1667, 0.3614], ["H", 0.8333, 0.5, 0.3614], ["H", 0.0, 0.8333, 0.3614], ["H", 0.0, 0.3333, 0.3614], ["Si", 0.0013, 0.5082, 0.9991], ["Si", 0.1669, 0.8387, 0.9998], ["Si", 0.0007, 0.0087, 0.0004], ["Si", 0.1684, 0.3403, 0.0005], ["Si", 0.3386, 0.6753, 0.9996], ["Si", 0.3353, 0.174, 0.0], ["Si", 0.5045, 0.5083, 0.0005], ["Si", 0.6704, 0.8403, 0.9978], ["Si", 0.5033, 0.0048, 0.9991], ["Si", 0.6665, 0.3379, 0.0001], ["Si", 0.8333, 0.6731, 0.0004], ["Si", 0.8311, 0.1712, 0.9986], ["C", 0.1692, 0.6721, 0.0139], ["C", 0.3351, 0.0051, 0.013], ["C", 0.1682, 0.1725, 0.0147], ["C", 0.3357, 0.5066, 0.0145], ["C", 0.5046, 0.8396, 0.0142], ["C", 0.5015, 0.3392, 0.0148], ["C", 0.6692, 0.6745, 0.0143], ["C", 0.8329, 0.0061, 0.014], ["C", 0.6671, 0.1713, 0.0144], ["C", 0.834, 0.5057, 0.0142], ["C", 0.0006, 0.8396, 0.0143], ["C", 0.9992, 0.3385, 0.0128], ["Si", 0.1672, 0.6675, 0.0579], ["Si", 0.3338, 0.0008, 0.0577], ["Si", 0.1669, 0.1676, 0.0583], ["Si", 0.3338, 0.5013, 0.0582], ["Si", 0.5013, 0.8345, 0.0579], ["Si", 0.5002, 0.3342, 0.0583], ["Si", 0.6671, 0.6683, 0.0581], ["Si", 0.8326, 0.0009, 0.0578], ["Si", 0.6667, 0.167, 0.058], ["Si", 0.8335, 0.501, 0.058], ["Si", 1.0, 0.8343, 0.0581], ["Si", 0.9995, 0.3341, 0.0576], ["C", 0.1667, 0.5, 0.0726], ["C", 0.3333, 0.8333, 0.0726], ["C", 0.1667, 1.0, 0.0726], ["C", 0.3333, 0.3333, 0.0726], ["C", 0.5, 0.6667, 0.0726], ["C", 0.5, 0.1667, 0.0726], ["C", 0.6667, 0.5, 0.0726], ["C", 0.8333, 0.8333, 0.0726], ["C", 0.6667, 1.0, 0.0726], ["C", 0.8333, 0.3333, 0.0726], ["C", 0.0, 0.6667, 0.0726], ["C", 0.0, 0.1667, 0.0726], ["Si", 0.1667, 0.5, 0.1164], ["Si", 0.3333, 0.8333, 0.1164], ["Si", 0.1667, 1.0, 0.1164], ["Si", 0.3333, 0.3333, 0.1164], ["Si", 0.5, 0.6667, 0.1164], ["Si", 0.5, 0.1667, 0.1164], ["Si", 0.6667, 0.5, 0.1164], ["Si", 0.8333, 0.8333, 0.1164], ["Si", 0.6667, 1.0, 0.1164], ["Si", 0.8333, 0.3333, 0.1164], ["Si", 0.0, 0.6667, 0.1164], ["Si", 0.0, 0.1667, 0.1164], ["C", 0.1667, 0.6667, 0.131], ["C", 0.3333, 0.0, 0.131], ["C", 0.1667, 0.1667, 0.131], ["C", 0.3333, 0.5, 0.131], ["C", 0.5, 0.8333, 0.131], ["C", 0.5, 0.3333, 0.131], ["C", 0.6667, 0.6667, 0.131], ["C", 0.8333, 0.0, 0.131], ["C", 0.6667, 0.1667, 0.131], ["C", 0.8333, 0.5, 0.131], ["C", 0.0, 0.8333, 0.131], ["C", 0.0, 0.3333, 0.131], ["Si", 0.1667, 0.6667, 0.1746], ["Si", 0.3333, 0.0, 0.1746], ["Si", 0.1667, 0.1667, 0.1746], ["Si", 0.3333, 0.5, 0.1746], ["Si", 0.5, 0.8333, 0.1746], ["Si", 0.5, 0.3333, 0.1746], ["Si", 0.6667, 0.6667, 0.1746], ["Si", 0.8333, 0.0, 0.1746], ["Si", 0.6667, 0.1667, 0.1746], ["Si", 0.8333, 0.5, 0.1746], ["Si", 0.0, 0.8333, 0.1746], ["Si", 0.0, 0.3333, 0.1746], ["C", 1.0, 0.5, 0.1891], ["C", 0.1667, 0.8333, 0.1891], ["C", 0.0, 0.0, 0.1891], ["C", 0.1667, 0.3333, 0.1891], ["C", 0.3333, 0.6667, 0.1891], ["C", 0.3333, 0.1667, 0.1891], ["C", 0.5, 0.5, 0.1891], ["C", 0.6667, 0.8333, 0.1891], ["C", 0.5, 1.0, 0.1891], ["C", 0.6667, 0.3333, 0.1891], ["C", 0.8333, 0.6667, 0.1891], ["C", 0.8333, 0.1667, 0.1891], ["Si", 1.0, 0.5, 0.2328], ["Si", 0.1667, 0.8333, 0.2328], ["Si", 0.0, 0.0, 0.2328], ["Si", 0.1667, 0.3333, 0.2328], ["Si", 0.3333, 0.6667, 0.2328], ["Si", 0.3333, 0.1667, 0.2328], ["Si", 0.5, 0.5, 0.2328], ["Si", 0.6667, 0.8333, 0.2328], ["Si", 0.5, 1.0, 0.2328], ["Si", 0.6667, 0.3333, 0.2328], ["Si", 0.8333, 0.6667, 0.2328], ["Si", 0.8333, 0.1667, 0.2328], ["C", 0.1667, 0.6667, 0.2474], ["C", 0.3333, 0.0, 0.2474], ["C", 0.1667, 0.1667, 0.2474], ["C", 0.3333, 0.5, 0.2474], ["C", 0.5, 0.8333, 0.2474], ["C", 0.5, 0.3333, 0.2474], ["C", 0.6667, 0.6667, 0.2474], ["C", 0.8333, 0.0, 0.2474], ["C", 0.6667, 0.1667, 0.2474], ["C", 0.8333, 0.5, 0.2474], ["C", 0.0, 0.8333, 0.2474], ["C", 0.0, 0.3333, 0.2474], ["H", 0.1667, 0.6667, 0.2722], ["H", 0.3333, 0.0, 0.2722], ["H", 0.1667, 0.1667, 0.2722], ["H", 0.3333, 0.5, 0.2722], ["H", 0.5, 0.8333, 0.2722], ["H", 0.5, 0.3333, 0.2722], ["H", 0.6667, 0.6667, 0.2722], ["H", 0.8333, 0.0, 0.2722], ["H", 0.6667, 0.1667, 0.2722], ["H", 0.8333, 0.5, 0.2722], ["H", 0.0, 0.8333, 0.2722], ["H", 0.0, 0.3333, 0.2722], ["O", 0.9947, 0.3149, 0.7511], ["N", 0.4234, 0.1465, 0.7811], ["Hf", 0.5541, 0.6913, 0.7638], ["Ti", 0.0651, 0.6918, 0.705], ["O", 0.7336, 0.2044, 0.7914], ["Hf", 0.1477, 0.5435, 0.7645], ["O", 0.1833, 0.3496, 0.9625], ["Ti", 0.266, 0.3534, 0.8171], ["O", 0.9844, 0.5448, 0.7874], ["O", 0.7121, 0.4113, 0.845], ["O", 0.5515, 0.9914, 0.8425], ["Ti", 0.367, 0.2765, 0.7594], ["O", 0.8089, 0.6827, 0.8446], ["O", 0.8293, 0.1738, 0.6744], ["O", 0.2351, 0.3073, 0.7302], ["O", 0.9992, 0.5278, 0.9611], ["O", 0.1658, 0.3217, 0.6721], ["N", 0.6435, 0.3333, 0.675], ["O", 0.5137, 0.0037, 0.961], ["Ti", 0.0319, 0.1703, 0.7614], ["O", 0.5345, 0.3204, 0.7302], ["N", 0.437, 0.4676, 0.8486], ["O", 0.3031, 0.8836, 0.7971], ["O", 0.6343, 0.0209, 0.9078], ["O", 0.1937, 0.5211, 0.8889], ["Hf", 0.8221, 0.8289, 0.7051], ["O", 0.885, 0.9065, 0.907], ["Hf", 0.7424, 0.0541, 0.8196], ["Hf", 0.0284, 0.0623, 0.875], ["Ti", 0.8581, 0.011, 0.9355], ["O", 0.1823, 0.7443, 0.7403], ["O", 0.381, 0.2042, 0.8382], ["N", 0.7947, 0.6556, 0.6739], ["Hf", 0.1629, 0.1385, 0.6994], ["O", 0.7021, 0.6355, 0.7319], ["O", 0.9959, 0.8166, 0.783], ["O", 0.5149, 0.1865, 0.8969], ["Ti", 0.6468, 0.4917, 0.6949], ["Ti", 0.4269, 0.8107, 0.813], ["O", 0.8471, 0.9808, 0.8471], ["O", 0.4281, 0.6004, 0.7263], ["O", 0.1481, 0.8293, 0.9618], ["Ti", 0.8366, 0.3964, 0.8145], ["O", 0.2286, 0.119, 0.8921], ["Hf", 0.8641, 0.6305, 0.7618], ["Hf", 0.1858, 0.708, 0.8735], ["O", 0.3312, 0.6482, 0.6705], ["N", 0.6059, 0.8535, 0.7987], ["Ti", 0.9978, 0.681, 0.9416], ["O", 0.9715, 0.0495, 0.7272], ["Hf", 0.6117, 0.4999, 0.8179], ["Ti", 0.8398, 0.5742, 0.8748], ["Ti", 0.3953, 0.2604, 0.8791], ["O", 0.7187, 0.6821, 0.7899], ["Ti", 0.4764, 0.9982, 0.8812], ["Ti", 0.3026, 0.5048, 0.6982], ["Hf", 0.8879, 0.8608, 0.8139], ["O", 0.8188, 0.1655, 0.9599], ["Ti", 0.4569, 0.1534, 0.7001], ["N", 0.3287, 0.1596, 0.6712], ["Hf", 0.9212, 0.3538, 0.7071], ["O", 0.4861, 0.4924, 0.6727], ["O", 0.7362, 0.2064, 0.7274], ["N", 0.016, 0.6974, 0.8991], ["O", 0.1647, 0.425, 0.8007], ["O", 0.9773, 0.7854, 0.7219], ["O", 0.143, 0.5097, 0.7165], ["N", 0.5103, 0.5135, 0.9603], ["N", 0.3607, 0.8296, 0.9039], ["O", 0.833, 0.6767, 0.9614], ["O", 0.9609, 0.1746, 0.9038], ["Hf", 0.6436, 0.009, 0.7063], ["O", 0.1922, 0.1909, 0.7873], ["O", 0.8636, 0.2586, 0.8402], ["O", 0.6771, 0.8694, 0.7323], ["O", 0.3379, 0.1939, 0.9621], ["O", 0.6812, 0.8614, 0.6732], ["O", 0.2884, 0.9182, 0.8552], ["O", 0.3559, 0.6759, 0.7784], ["O", 0.8409, 0.3615, 0.9023], ["O", 0.899, 0.045, 0.789], ["O", 0.711, 0.5635, 0.9045], ["O", 0.0885, 0.9765, 0.8353], ["O", 0.1573, 0.8121, 0.6719], ["Ti", 0.3375, 0.35, 0.945], ["Ti", 0.4866, 0.8387, 0.9351], ["N", 0.2725, 0.0756, 0.7283], ["O", 0.9905, 0.9849, 0.6715], ["O", 0.9944, 0.5349, 0.8515], ["O", 0.3551, 0.6871, 0.847], ["O", 0.6653, 0.3301, 0.9626], ["Ti", 0.3154, 0.9575, 0.7531], ["Hf", 0.6908, 0.2177, 0.9296], ["Hf", 0.9954, 0.3487, 0.8766], ["O", 0.9937, 0.023, 0.9627], ["O", 0.895, 0.515, 0.7253], ["O", 0.3577, 0.6973, 0.9619], ["N", 0.4828, 0.015, 0.7323], ["N", 0.6803, 0.8418, 0.9566], ["Ti", 0.652, 0.6572, 0.9335], ["O", 0.3673, 0.3965, 0.9042], ["O", 0.5277, 0.6914, 0.9064], ["O", 0.1259, 0.2647, 0.853], ["Ti", 0.3881, 0.5657, 0.8776], ["Ti", 0.2748, 0.0213, 0.8208], ["Ti", 0.6132, 0.2303, 0.7635], ["N", 0.7084, 0.4245, 0.7846], ["N", 0.4408, 0.4472, 0.7852], ["O", 0.9924, 0.5078, 0.6713], ["O", 0.5072, 0.0165, 0.6722]]}, "structure_after_r2scan": {"lattice_angstrom": [[9.228, 5.328, 0.0], [-9.228, 5.328, 0.0], [0.0, 0.0, 43.255]], "sites_fractional": [["Si", 0.9988, 0.4992, 0.6337], ["Si", 0.1648, 0.8267, 0.6341], ["Si", 0.9969, 0.9919, 0.6332], ["Si", 0.1641, 0.3262, 0.6336], ["Si", 0.332, 0.6608, 0.6334], ["Si", 0.3338, 0.1635, 0.6322], ["Si", 0.4956, 0.4945, 0.6332], ["Si", 0.6675, 0.8339, 0.6347], ["Si", 0.5002, 0.9993, 0.6335], ["Si", 0.663, 0.3302, 0.6349], ["Si", 0.8255, 0.6595, 0.6346], ["Si", 0.8328, 0.1649, 0.6347], ["C", 0.1665, 0.663, 0.619], ["C", 0.3318, 0.9946, 0.6192], ["C", 0.1635, 0.1607, 0.619], ["C", 0.3299, 0.4938, 0.6189], ["C", 0.4994, 0.8313, 0.6203], ["C", 0.4993, 0.3315, 0.6183], ["C", 0.6621, 0.6649, 0.6196], ["C", 0.8334, 0.9991, 0.6196], ["C", 0.667, 0.1653, 0.6196], ["C", 0.8309, 0.4965, 0.6197], ["C", 0.9968, 0.8263, 0.6197], ["C", 0.9989, 0.331, 0.6202], ["Si", 0.1666, 0.6661, 0.5755], ["Si", 0.333, 0.9986, 0.5755], ["Si", 0.1659, 0.1656, 0.5753], ["Si", 0.3326, 0.4986, 0.5753], ["Si", 0.5, 0.833, 0.5758], ["Si", 0.5003, 0.3333, 0.5752], ["Si", 0.6657, 0.6665, 0.5757], ["Si", 0.8332, 0.0, 0.5757], ["Si", 0.667, 0.1669, 0.5758], ["Si", 0.8325, 0.4993, 0.5759], ["Si", 0.9993, 0.8316, 0.5757], ["Si", 0.9996, 0.3328, 0.5758], ["C", 0.1667, 0.5, 0.5609], ["C", 0.3333, 0.8333, 0.5609], ["C", 0.1667, 1.0, 0.5609], ["C", 0.3333, 0.3333, 0.5609], ["C", 0.5, 0.6667, 0.5609], ["C", 0.5, 0.1667, 0.5609], ["C", 0.6667, 0.5, 0.5609], ["C", 0.8333, 0.8333, 0.5609], ["C", 0.6667, 1.0, 0.5609], ["C", 0.8333, 0.3333, 0.5609], ["C", 0.0, 0.6667, 0.5609], ["C", 0.0, 0.1667, 0.5609], ["Si", 0.1667, 0.5, 0.5171], ["Si", 0.3333, 0.8333, 0.5171], ["Si", 0.1667, 1.0, 0.5171], ["Si", 0.3333, 0.3333, 0.5171], ["Si", 0.5, 0.6667, 0.5171], ["Si", 0.5, 0.1667, 0.5171], ["Si", 0.6667, 0.5, 0.5171], ["Si", 0.8333, 0.8333, 0.5171], ["Si", 0.6667, 1.0, 0.5171], ["Si", 0.8333, 0.3333, 0.5171], ["Si", 0.0, 0.6667, 0.5171], ["Si", 0.0, 0.1667, 0.5171], ["C", 0.1667, 0.6667, 0.5026], ["C", 0.3333, 0.0, 0.5026], ["C", 0.1667, 0.1667, 0.5026], ["C", 0.3333, 0.5, 0.5026], ["C", 0.5, 0.8333, 0.5026], ["C", 0.5, 0.3333, 0.5026], ["C", 0.6667, 0.6667, 0.5026], ["C", 0.8333, 0.0, 0.5026], ["C", 0.6667, 0.1667, 0.5026], ["C", 0.8333, 0.5, 0.5026], ["C", 0.0, 0.8333, 0.5026], ["C", 0.0, 0.3333, 0.5026], ["Si", 0.1667, 0.6667, 0.4589], ["Si", 0.3333, 0.0, 0.4589], ["Si", 0.1667, 0.1667, 0.4589], ["Si", 0.3333, 0.5, 0.4589], ["Si", 0.5, 0.8333, 0.4589], ["Si", 0.5, 0.3333, 0.4589], ["Si", 0.6667, 0.6667, 0.4589], ["Si", 0.8333, 0.0, 0.4589], ["Si", 0.6667, 0.1667, 0.4589], ["Si", 0.8333, 0.5, 0.4589], ["Si", 0.0, 0.8333, 0.4589], ["Si", 0.0, 0.3333, 0.4589], ["C", 1.0, 0.5, 0.4445], ["C", 0.1667, 0.8333, 0.4445], ["C", 0.0, 0.0, 0.4445], ["C", 0.1667, 0.3333, 0.4445], ["C", 0.3333, 0.6667, 0.4445], ["C", 0.3333, 0.1667, 0.4445], ["C", 0.5, 0.5, 0.4445], ["C", 0.6667, 0.8333, 0.4445], ["C", 0.5, 1.0, 0.4445], ["C", 0.6667, 0.3333, 0.4445], ["C", 0.8333, 0.6667, 0.4445], ["C", 0.8333, 0.1667, 0.4445], ["Si", 1.0, 0.5, 0.4007], ["Si", 0.1667, 0.8333, 0.4007], ["Si", 0.0, 0.0, 0.4007], ["Si", 0.1667, 0.3333, 0.4007], ["Si", 0.3333, 0.6667, 0.4007], ["Si", 0.3333, 0.1667, 0.4007], ["Si", 0.5, 0.5, 0.4007], ["Si", 0.6667, 0.8333, 0.4007], ["Si", 0.5, 1.0, 0.4007], ["Si", 0.6667, 0.3333, 0.4007], ["Si", 0.8333, 0.6667, 0.4007], ["Si", 0.8333, 0.1667, 0.4007], ["C", 0.1667, 0.6667, 0.3861], ["C", 0.3333, 0.0, 0.3861], ["C", 0.1667, 0.1667, 0.3861], ["C", 0.3333, 0.5, 0.3861], ["C", 0.5, 0.8333, 0.3861], ["C", 0.5, 0.3333, 0.3861], ["C", 0.6667, 0.6667, 0.3861], ["C", 0.8333, 0.0, 0.3861], ["C", 0.6667, 0.1667, 0.3861], ["C", 0.8333, 0.5, 0.3861], ["C", 0.0, 0.8333, 0.3861], ["C", 0.0, 0.3333, 0.3861], ["H", 0.1667, 0.6667, 0.3614], ["H", 0.3333, 0.0, 0.3614], ["H", 0.1667, 0.1667, 0.3614], ["H", 0.3333, 0.5, 0.3614], ["H", 0.5, 0.8333, 0.3614], ["H", 0.5, 0.3333, 0.3614], ["H", 0.6667, 0.6667, 0.3614], ["H", 0.8333, 0.0, 0.3614], ["H", 0.6667, 0.1667, 0.3614], ["H", 0.8333, 0.5, 0.3614], ["H", 0.0, 0.8333, 0.3614], ["H", 0.0, 0.3333, 0.3614], ["Si", 0.0008, 0.5055, 0.9992], ["Si", 0.1659, 0.8354, 0.9996], ["Si", 0.0008, 0.0061, 0.0006], ["Si", 0.1691, 0.338, 0.0004], ["Si", 0.338, 0.6719, 0.9999], ["Si", 0.3351, 0.171, 0.0003], ["Si", 0.5049, 0.505, 0.0007], ["Si", 0.6703, 0.8365, 0.9981], ["Si", 0.5029, 0.0013, 0.9991], ["Si", 0.6667, 0.3341, 0.9998], ["Si", 0.8336, 0.6703, 0.0009], ["Si", 0.8317, 0.1682, 0.9986], ["C", 0.169, 0.6697, 0.0139], ["C", 0.3347, 0.0022, 0.0129], ["C", 0.1682, 0.1702, 0.0148], ["C", 0.3359, 0.5042, 0.0145], ["C", 0.5041, 0.8368, 0.0143], ["C", 0.5021, 0.3362, 0.0148], ["C", 0.6692, 0.6714, 0.0146], ["C", 0.8332, 0.0035, 0.0142], ["C", 0.6672, 0.1683, 0.0143], ["C", 0.8335, 0.5026, 0.0142], ["C", 0.0009, 0.8376, 0.0144], ["C", 0.9998, 0.3364, 0.0126], ["Si", 0.1671, 0.667, 0.0578], ["Si", 0.3336, 0.0001, 0.0576], ["Si", 0.1668, 0.1672, 0.0583], ["Si", 0.3339, 0.5008, 0.0581], ["Si", 0.5013, 0.8341, 0.0579], ["Si", 0.5004, 0.3338, 0.0582], ["Si", 0.6669, 0.6677, 0.0583], ["Si", 0.8324, 0.0003, 0.0579], ["Si", 0.6667, 0.1665, 0.0579], ["Si", 0.8331, 0.5002, 0.058], ["Si", 0.0001, 0.834, 0.0581], ["Si", 0.9996, 0.3337, 0.0575], ["C", 0.1667, 0.5, 0.0726], ["C", 0.3333, 0.8333, 0.0726], ["C", 0.1667, 1.0, 0.0726], ["C", 0.3333, 0.3333, 0.0726], ["C", 0.5, 0.6667, 0.0726], ["C", 0.5, 0.1667, 0.0726], ["C", 0.6667, 0.5, 0.0726], ["C", 0.8333, 0.8333, 0.0726], ["C", 0.6667, 1.0, 0.0726], ["C", 0.8333, 0.3333, 0.0726], ["C", 0.0, 0.6667, 0.0726], ["C", 0.0, 0.1667, 0.0726], ["Si", 0.1667, 0.5, 0.1164], ["Si", 0.3333, 0.8333, 0.1164], ["Si", 0.1667, 1.0, 0.1164], ["Si", 0.3333, 0.3333, 0.1164], ["Si", 0.5, 0.6667, 0.1164], ["Si", 0.5, 0.1667, 0.1164], ["Si", 0.6667, 0.5, 0.1164], ["Si", 0.8333, 0.8333, 0.1164], ["Si", 0.6667, 1.0, 0.1164], ["Si", 0.8333, 0.3333, 0.1164], ["Si", 0.0, 0.6667, 0.1164], ["Si", 0.0, 0.1667, 0.1164], ["C", 0.1667, 0.6667, 0.131], ["C", 0.3333, 0.0, 0.131], ["C", 0.1667, 0.1667, 0.131], ["C", 0.3333, 0.5, 0.131], ["C", 0.5, 0.8333, 0.131], ["C", 0.5, 0.3333, 0.131], ["C", 0.6667, 0.6667, 0.131], ["C", 0.8333, 0.0, 0.131], ["C", 0.6667, 0.1667, 0.131], ["C", 0.8333, 0.5, 0.131], ["C", 0.0, 0.8333, 0.131], ["C", 0.0, 0.3333, 0.131], ["Si", 0.1667, 0.6667, 0.1746], ["Si", 0.3333, 0.0, 0.1746], ["Si", 0.1667, 0.1667, 0.1746], ["Si", 0.3333, 0.5, 0.1746], ["Si", 0.5, 0.8333, 0.1746], ["Si", 0.5, 0.3333, 0.1746], ["Si", 0.6667, 0.6667, 0.1746], ["Si", 0.8333, 0.0, 0.1746], ["Si", 0.6667, 0.1667, 0.1746], ["Si", 0.8333, 0.5, 0.1746], ["Si", 0.0, 0.8333, 0.1746], ["Si", 0.0, 0.3333, 0.1746], ["C", 1.0, 0.5, 0.1891], ["C", 0.1667, 0.8333, 0.1891], ["C", 0.0, 0.0, 0.1891], ["C", 0.1667, 0.3333, 0.1891], ["C", 0.3333, 0.6667, 0.1891], ["C", 0.3333, 0.1667, 0.1891], ["C", 0.5, 0.5, 0.1891], ["C", 0.6667, 0.8333, 0.1891], ["C", 0.5, 1.0, 0.1891], ["C", 0.6667, 0.3333, 0.1891], ["C", 0.8333, 0.6667, 0.1891], ["C", 0.8333, 0.1667, 0.1891], ["Si", 1.0, 0.5, 0.2328], ["Si", 0.1667, 0.8333, 0.2328], ["Si", 0.0, 0.0, 0.2328], ["Si", 0.1667, 0.3333, 0.2328], ["Si", 0.3333, 0.6667, 0.2328], ["Si", 0.3333, 0.1667, 0.2328], ["Si", 0.5, 0.5, 0.2328], ["Si", 0.6667, 0.8333, 0.2328], ["Si", 0.5, 1.0, 0.2328], ["Si", 0.6667, 0.3333, 0.2328], ["Si", 0.8333, 0.6667, 0.2328], ["Si", 0.8333, 0.1667, 0.2328], ["C", 0.1667, 0.6667, 0.2474], ["C", 0.3333, 0.0, 0.2474], ["C", 0.1667, 0.1667, 0.2474], ["C", 0.3333, 0.5, 0.2474], ["C", 0.5, 0.8333, 0.2474], ["C", 0.5, 0.3333, 0.2474], ["C", 0.6667, 0.6667, 0.2474], ["C", 0.8333, 0.0, 0.2474], ["C", 0.6667, 0.1667, 0.2474], ["C", 0.8333, 0.5, 0.2474], ["C", 0.0, 0.8333, 0.2474], ["C", 0.0, 0.3333, 0.2474], ["H", 0.1667, 0.6667, 0.2722], ["H", 0.3333, 0.0, 0.2722], ["H", 0.1667, 0.1667, 0.2722], ["H", 0.3333, 0.5, 0.2722], ["H", 0.5, 0.8333, 0.2722], ["H", 0.5, 0.3333, 0.2722], ["H", 0.6667, 0.6667, 0.2722], ["H", 0.8333, 0.0, 0.2722], ["H", 0.6667, 0.1667, 0.2722], ["H", 0.8333, 0.5, 0.2722], ["H", 0.0, 0.8333, 0.2722], ["H", 0.0, 0.3333, 0.2722], ["O", 0.005, 0.3006, 0.7514], ["N", 0.4321, 0.1321, 0.7801], ["Hf", 0.5686, 0.6839, 0.7629], ["Ti", 0.078, 0.6852, 0.7052], ["O", 0.7377, 0.1876, 0.7916], ["Hf", 0.1564, 0.5276, 0.7646], ["O", 0.187, 0.3467, 0.9624], ["Ti", 0.2782, 0.3381, 0.8164], ["O", 0.9949, 0.5297, 0.7877], ["O", 0.7212, 0.3909, 0.8444], ["O", 0.5622, 0.9743, 0.843], ["Ti", 0.375, 0.2641, 0.7587], ["O", 0.813, 0.6588, 0.845], ["O", 0.8342, 0.1688, 0.6737], ["O", 0.2498, 0.2992, 0.7293], ["O", 0.9959, 0.5236, 0.9612], ["O", 0.1659, 0.3146, 0.6722], ["N", 0.6461, 0.3286, 0.6748], ["O", 0.5137, 0.9965, 0.9609], ["Ti", 0.0374, 0.1531, 0.7626], ["O", 0.5413, 0.3108, 0.73], ["N", 0.4464, 0.4513, 0.8485], ["O", 0.3135, 0.8703, 0.797], ["O", 0.6416, 0.0114, 0.9089], ["O", 0.2032, 0.5065, 0.889], ["Hf", 0.8298, 0.8194, 0.7047], ["O", 0.8879, 0.892, 0.9084], ["Hf", 0.7507, 0.0383, 0.8197], ["Hf", 0.03, 0.0459, 0.8755], ["Ti", 0.8578, 0.0006, 0.9353], ["O", 0.1937, 0.733, 0.7402], ["O", 0.3795, 0.1838, 0.8381], ["N", 0.7933, 0.6463, 0.6739], ["Hf", 0.1695, 0.1295, 0.6993], ["O", 0.7111, 0.6254, 0.7323], ["O", 0.0058, 0.7988, 0.7845], ["O", 0.5179, 0.1715, 0.8968], ["Ti", 0.6447, 0.4829, 0.6948], ["Ti", 0.4332, 0.7933, 0.8122], ["O", 0.8492, 0.9585, 0.8478], ["O", 0.4398, 0.5889, 0.7259], ["O", 0.1457, 0.8232, 0.9616], ["Ti", 0.8455, 0.3796, 0.8142], ["O", 0.2284, 0.0962, 0.893], ["Hf", 0.875, 0.6174, 0.7617], ["Hf", 0.1944, 0.692, 0.8734], ["O", 0.3351, 0.644, 0.6709], ["N", 0.6131, 0.8406, 0.798], ["Ti", 0.9958, 0.6757, 0.9413], ["O", 0.9818, 0.0355, 0.7284], ["Hf", 0.6226, 0.484, 0.8183], ["Ti", 0.8463, 0.5488, 0.8766], ["Ti", 0.3928, 0.2373, 0.8794], ["O", 0.7255, 0.6667, 0.7901], ["Ti", 0.4873, 0.9844, 0.8812], ["Ti", 0.3143, 0.4981, 0.6973], ["Hf", 0.8934, 0.8385, 0.8153], ["O", 0.8199, 0.1598, 0.9599], ["Ti", 0.4636, 0.1455, 0.6989], ["N", 0.3356, 0.1564, 0.6712], ["Hf", 0.9351, 0.3448, 0.7069], ["O", 0.4855, 0.4845, 0.6721], ["O", 0.7483, 0.1993, 0.7272], ["N", 0.0235, 0.6789, 0.8989], ["O", 0.1751, 0.4098, 0.801], ["O", 0.9844, 0.774, 0.7219], ["O", 0.1546, 0.4969, 0.7168], ["N", 0.5129, 0.5083, 0.9604], ["N", 0.3697, 0.8164, 0.9035], ["O", 0.8331, 0.6741, 0.962], ["O", 0.9607, 0.1599, 0.9037], ["Hf", 0.6536, 0.0023, 0.7054], ["O", 0.2002, 0.1747, 0.7867], ["O", 0.877, 0.2432, 0.8394], ["O", 0.687, 0.8616, 0.732], ["O", 0.3385, 0.1904, 0.9624], ["O", 0.685, 0.8556, 0.673], ["O", 0.296, 0.9019, 0.855], ["O", 0.3656, 0.6592, 0.7783], ["O", 0.8439, 0.3525, 0.9008], ["O", 0.9059, 0.0261, 0.79], ["O", 0.7265, 0.5549, 0.9066], ["O", 0.0919, 0.9568, 0.8367], ["O", 0.1616, 0.8094, 0.672], ["Ti", 0.341, 0.3462, 0.9449], ["Ti", 0.4907, 0.8307, 0.9363], ["N", 0.2805, 0.0635, 0.7274], ["O", 0.9929, 0.979, 0.6716], ["O", 0.0052, 0.5181, 0.8516], ["O", 0.3651, 0.6711, 0.8468], ["O", 0.6668, 0.323, 0.9621], ["Ti", 0.3289, 0.9506, 0.7525], ["Hf", 0.6946, 0.2112, 0.9294], ["Hf", 0.0052, 0.3356, 0.8761], ["O", 0.9937, 0.0192, 0.963], ["O", 0.9138, 0.5063, 0.7263], ["O", 0.3575, 0.6904, 0.9622], ["N", 0.4934, 0.0059, 0.7313], ["N", 0.6792, 0.8338, 0.9569], ["Ti", 0.6576, 0.6492, 0.9338], ["O", 0.3731, 0.3789, 0.9038], ["O", 0.5359, 0.6776, 0.9061], ["O", 0.132, 0.2474, 0.8542], ["Ti", 0.398, 0.5519, 0.8769], ["Ti", 0.2764, 0.0004, 0.821], ["Ti", 0.6237, 0.2196, 0.7631], ["N", 0.7192, 0.4113, 0.784], ["N", 0.4475, 0.4283, 0.7858], ["O", 1.0, 0.5029, 0.6718], ["O", 0.5132, 0.0131, 0.672]]}, "definitions": "The barrier for holes is the channel's valence edge less the insulator's, and that for electrons is the insulator's conduction edge less the channel's. By our own rule, the glass's valence edge passes over one filled level for every 20 anions, which in oxides usually puts it 0.2 to 0.7 eV under the highest, and with nitrogen can put it further. Its conduction edge passes over up to as many empty levels that are spread over fewer than ten atoms.", "run_times": ["r²SCAN and HSE06 on the channel's crystal (8 atoms): 8 s on 16 vCPUs (Intel Xeon).", "melt, quench and vibrations of the glass with PET-MAD, 6 runs (104 atoms): 2,111 to 2,262 s each on 4 vCPUs (AMD EPYC).", "r²SCAN relaxation of the glass in the DFT code, 6 runs (104 atoms): 177 to 877 s each on 16 vCPUs (AMD EPYC, Intel Xeon).", "levels of the glass in the DFT code, once with HSE06 and twice with dielectric-dependent PBE0, 6 runs (104 atoms): 385 to 1,168 s each on 16 vCPUs (AMD EPYC, Intel Xeon).", "melt and quench of the insulator on the channel with PET-MAD, 10 runs (278 atoms): 1,359 to 2,768 s each on 16 vCPUs (AMD EPYC).", "r²SCAN relaxation of the stack in the DFT code, 10 runs (374 atoms): 246 to 923 s each on 16 vCPUs (AMD EPYC, Intel Xeon)."]}